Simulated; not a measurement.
{"title": "Selective deposition: binding and first reactions of PH₂(tBu) [(tert-butyl)phosphine] on Si₀.₅Ge₀.₅(100)-(2×1), with one H on each dimer atom", "notation": "A star marks what is bound to the surface. tBu is tert-butyl.", "series": [{"series": "Selective deposition: PH₂(tBu) [(tert-butyl)phosphine] on each surface", "what_changes": "the surface"}, {"series": "Selective deposition: each precursor on Si₀.₅Ge₀.₅(100)-(2×1), with one H on each dimer atom", "what_changes": "the precursor"}], "method": {"slab": "The slab was cut from the bulk crystal, with 7 atomic layers and an H-capped back. The lowest 2 layers and their H are held. For this record DFT relaxed all but the 32 held atoms of the slab's 80 (Ge₂₈Si₂₈H₂₄), in a periodic cell of 11.07 by 11.07 Å at 90° (1.22 nm²) that is 30 Å high.", "dft": "Plane-wave PAW DFT, with a cutoff of 510 eV (around which the plane waves fade out), a 2×2 mesh of k-points shifted from Γ by 0.5 and 0.5 of a step, Gaussian smearing of 0.01 eV and a dipole correction. Each gas is one molecule in a box, at the same cutoff. Structures were converged on r²SCAN+rVV10's own forces, to 0.03 eV/Å unless a doubt says otherwise, by our optimiser, in which a learned potential only chooses the next point. Each energy is then a single point with a search for lower electronic states, magnetic ones included. The values in HSE06-D3(BJ), optB88-vdW, rev-vdW-DF2 and ωB97M-V are such single points on r²SCAN+rVV10's structures, and not those methods' own minima or saddles. ωB97M-V was run only where r²SCAN+rVV10 gives the slab a gap of over 1.2 eV in all the states concerned.", "search_for_poses": "Poses of the whole molecule were proposed by the learned potential PET-MAD-S 1.6.0 and another learned potential, from 240 starts and by brief heating. DFT relaxed 7 of the lowest. The bound state is the lowest that stayed whole, of those and of the reactions' own starts, and a lower one may exist.", "search_for_reactions": "The sorts of reaction were chosen by rule, from the molecule's groups and the face's sites. Each was searched with the potential PET-MAD (PET-MAD-S 1.6, learned from r²SCAN without spin), with D3(BJ) added, from many docked starts at a few sites of each kind and from the lowest poses, by climbing from half-made bonds and by driving them. A second search with a learned potential proposed further paths. DFT followed the likeliest paths of the likeliest sorts, going by their tops and by how firmly their products are held. A product is its own path's, and a lower one may lie at another site. A saddle has a negative curvature in DFT, and was followed down on both sides. No barrier was searched for between the gas, the bound state and a path's own start. A lower path, or another reaction altogether, may exist.", "warnings": "The optimiser's points go through the program's interface for dynamics, which can warn of a trajectory's energy whenever the search jumps to an unrelated structure. A real change of electronic state at a given structure shows against its single point, and is then listed as a doubt.", "states": "All of these are r²SCAN+rVV10's, unless a key names another method. An atom's number is its place in the cell, and a bonded neighbour is any atom within about 1.3 times the sum of the covalent radii, which at a saddle can be a mere contact. Energies count from the surface before the step, with any arriving gas far away. An imaginary wavenumber is from DFT's curvature along a direction that the optimiser's model gave, so its size is a lower limit. Bader's charges are left out where their basins were doubtful, and on a slab with covalent bonds between like atoms, where their signs can mislead. Löwdin's are on another scale, and are too positive by the electrons that their orbitals miss, as their mean shows. Atoms' moments are Hirshfeld's. A slab's gap and edges are those of the whole thin slab at its k-points, surface states and underside included, so they aren't the material's own. Those points omit Γ, so they can overstate even the slab's gap, and serve only to compare states. Where a molecule has no bound empty level, its LUMO is a state of its box. The dipole is the whole cell's, and is positive where its positive end is on top. Lists of vibrations hold the other atoms still, and so can give a smaller imaginary one. Positions are those of the molecule and the atoms that hold it, with the vacuum along +z."}, "known_errors": ["This method's transition states missed our check against measurements: r²SCAN+rVV10 put 18 of 19, mostly of small molecules on silicon and metals, lower against the gas than experiments do, and was off by 0.38 eV on average (76% of their mean size, or 3.7 decades in a rate at 250 °C), and rev-vdW-DF2 by 0.30 eV (59%). A second check judged r²SCAN+rVV10's mean errors by pass marks that we fixed beforehand. Its measurements are mostly of small molecules, and its desorptions mostly of weakly bound ones, near 200 K. The 55 free-energy barriers to desorption from metals were 22% off, mostly too high, which passes, but is no better than guessing one value for all (rev-vdW-DF2 was 30% off, mostly too low, and misses). Without Au and Ag r²SCAN+rVV10's error is 32%, which would miss. The 31 on bare oxides and graphite were 18% off, which passes (rev-vdW-DF2 was 29% off, and misses). The 20 prefactors of desorption were 1.5 decades off, mostly too high, which only just passes, but is no better than guessing one value for all. The 16 free-energy barriers to a first reaction on metals were 26% off, mostly too low, which misses (rev-vdW-DF2 was 26% off, mostly too low, and misses). The 14 free-energy barriers to a layer's decomposition on metals were 51% off, mostly too high, which misses, and is no better than guessing one value for all (rev-vdW-DF2 was 50% off, and misses). The worst was four times too high, in a perfect layer that left its fragments no free site, and 3 more layers gave no value. The 10 chances that a precursor reacts at a collision were 4.2 decades off, too high in 8, which misses, and is no better than guessing one value for all (rev-vdW-DF2 was 4.0 decades off, too high in 8, and misses). About half of those references are our estimates from the dose that saturates a face, whereas the calculation is for its best site. The 12 chances that H₂ or CH₄ reacts at a collision with a metal were 1.6 decades off, too high in 12, which passes (rev-vdW-DF2 was 1.0 decades off, too high in 10, and passes). The 43 full layers' densities were 27% off, which misses. On metals the outcome was right for 42 of 43 molecules that react on heating, and 18 of 27 that leave whole, which misses. Another 5 of its slowest cases hadn't ended. No rate was checked for a precursor of Mo, Ru or Hf, on a native oxide, or for any precursor on a layer.", "In r²SCAN+rVV10, 39 bound states moved by 0.02 eV on average (1% of the binding), and by 0.2 eV at most. The tops of 34 fastest reactions moved by 0.11 eV (11% of the barrier): four were lower by 0.1 to 0.5 eV, and three were higher, the worst by 0.8 and 1.2 eV. Once a slower reaction's top fell by 0.5 eV, which made it the fastest. Both searches share their potentials and their rules for sites, so they can miss the same path.", "Outside the rates, energies are electronic ones, extrapolated to no smearing, with no zero-point, thermal or entropy terms and no spin–orbit coupling. They hold for this slab and coverage, and the slab's size wasn't varied for this case.", "The face is one ideal slab, without steps, defects or impurities other than any that its description names, and it carries one such molecule in each cell.", "These are calculated steps on ideal slabs, and no forecast of whether or where a film grows, even where the methods agree. A rule that we built on such steps called 22 of 50 published cases of selective deposition rightly (44%), where always saying “no selectivity” gets 25.", "Our H-terminated SiGe(100) is taken to keep all its H, but a dimer's loss of H₂ costs only 1.7 eV on average in r²SCAN+rVV10. So a hot face has some bare dimers, whose reactions are left out, and can outweigh those that are given."], "doubts": ["The alloy is one random arrangement, with each layer half Ge and every dimer Si–Ge, whereas Ge gathers at a real face."], "binding": {"value": {"quantity": "adsorption energy, which is negative where it binds. With its sign turned it's the barrier to desorption, if none lies in the way of adsorption", "eV": {"r²SCAN+rVV10": -0.35, "HSE06-D3(BJ)": -0.49, "optB88-vdW": -0.47, "rev-vdW-DF2": -0.35, "ωB97M-V": -0.46}, "agreement": "The slab's 5 methods with dispersion agree on the sign, and span 0.14 eV, or 40% of r²SCAN+rVV10's value."}, "relaxed_poses_above_the_lowest_in_r²SCAN+rVV10_eV": "0.00, 0.00, 0.00, 0.01, 0.05, 0.05, 0.06. These are the relaxations' own energies, before any search for a lower magnetic state.", "held_by": "no bond or hydrogen bond, going by distances", "shortest_distances_Å": {"its P to the face's H": 2.96}, "states": {"the surface alone": {"bonded_neighbours_Å": {"H73": "Si49 1.49", "H77": "Si53 1.49"}, "loewdin_charges_e": {"H73": -0.04, "H77": -0.05, "mean of all atoms": 0.03}, "gap_eV": {"r²SCAN+rVV10": 1.68, "HSE06-D3(BJ)": 2.07}, "band_edges_from_the_vacuum_eV": {"r²SCAN+rVV10": {"highest_filled": -5.06, "lowest_empty": -3.38}, "HSE06-D3(BJ)": {"highest_filled": -5.27, "lowest_empty": -3.2}}, "dipole_e_Å": 0.01}, "the free molecule": {"bonded_neighbours_Å": {"P81": "H83 1.42, H82 1.42, C85 1.88", "H93": "C86 1.09"}, "loewdin_charges_e": {"P81": 0.2, "H93": 0.19, "mean of all atoms": 0.03}, "homo_lumo_gap_eV": {"r²SCAN+rVV10": 5.8, "HSE06-D3(BJ)": 6.07}}, "the bound molecule": {"bonded_neighbours_Å": {"H73": "Si49 1.49", "H77": "Si53 1.49", "P81": "H82 1.42, H83 1.42, C85 1.88", "H93": "C86 1.09"}, "loewdin_charges_e": {"H73": -0.07, "H77": -0.06, "P81": 0.21, "H93": 0.19, "mean of all atoms": 0.03}, "gap_eV": {"r²SCAN+rVV10": 1.67, "HSE06-D3(BJ)": 2.07}, "dipole_e_Å": 0.25}}, "vibrations": {"method": "r²SCAN+rVV10, harmonic, with imaginary wavenumbers written as negative", "moving_atoms": "C4H11P", "zero_point_energy_less_the_reactants_eV": 0.02, "wavenumbers_per_cm": [3097, 3090, 3089, 3076, 3073, 3069, 3005, 3001, 2995, 2377, 2364, 1504, 1494, 1493, 1474, 1473, 1468, 1414, 1383, 1382, 1229, 1227, 1202, 1084, 1045, 1041, 957, 947, 942, 841, 829, 800, 583, 387, 382, 352, 293, 290, 288, 264, 261, 214, 72, 60, 50, 37, 31, 7]}, "positions_Å": "Si49 6.08 5.08 15.10; Si53 -0.57 6.05 15.13; H73 5.77 5.51 16.49; H77 -0.29 5.64 16.53; P81 2.50 5.47 17.50; H82 1.63 6.52 17.92; H83 1.56 4.45 17.83; C84 4.37 4.11 19.01; C85 3.51 5.38 19.08; C86 4.41 6.62 19.12; C87 2.63 5.34 20.32; H88 5.01 4.05 19.90; H89 3.74 3.21 18.99; H90 5.01 4.10 18.13; H91 5.05 6.58 20.01; H92 3.81 7.53 19.17; H93 5.05 6.68 18.25; H94 2.00 6.23 20.40; H95 1.97 4.46 20.32; H96 3.25 5.29 21.23"}, "reactions": [{"sort": "scission of its P–H bond", "equation": "PH₂(tBu) → PH(tBu)* + H*", "reacting_bonds": {"where_the_path's_search_began": "with the molecule's P brought to a SiH bonded to two Ge and one Si, and its H to a GeH bonded to two Ge and one Si, across the bond between those", "bonds_to_form": ["P81–Si49", "H83–Ge52"], "bonds_to_break": ["P81–H83"], "bonds_free_to_break_or_stay": ["Si49–Ge52"]}, "outcome": "Two saddles were found on the path.", "values": [{"quantity": "barrier, from the bound molecule to the highest saddle", "eV": {"r²SCAN+rVV10": 0.86, "HSE06-D3(BJ)": 0.87, "optB88-vdW": 0.84, "rev-vdW-DF2": 0.81, "ωB97M-V": 1.2}, "agreement": "The slab's 5 methods with dispersion span 0.39 eV, or 45% of r²SCAN+rVV10's value."}, {"quantity": "energy of the highest saddle, from the reactants apart", "eV": {"r²SCAN+rVV10": 0.51, "HSE06-D3(BJ)": 0.38, "optB88-vdW": 0.37, "rev-vdW-DF2": 0.47, "ωB97M-V": 0.73}, "agreement": "The slab's 5 methods with dispersion agree on the sign, and span 0.36 eV, or 71% of r²SCAN+rVV10's value."}, {"quantity": "reaction energy with all the products on the surface, from the reactants apart", "eV": {"r²SCAN+rVV10": -0.43, "HSE06-D3(BJ)": -0.58, "optB88-vdW": -0.55, "rev-vdW-DF2": -0.4, "ωB97M-V": -0.53}, "agreement": "The slab's 5 methods with dispersion agree on the sign, and span 0.18 eV, or 42% of r²SCAN+rVV10's value."}], "states": [{"state": "the path's start", "is": "a minimum", "energy_eV": -0.29, "lengths_Å": {"P81–Si49": 4.07, "H83–Ge52": 5.15, "P81–H83": 1.42, "Si49–Ge52": 2.45}, "bonded_neighbours_Å": {"Si49": "H73 1.49, Si42 2.36, Ge41 2.39, Ge52 2.45", "Ge52": "H76 1.54, Ge44 2.44, Ge45 2.45, Si49 2.45", "P81": "H83 1.42, H82 1.42, C85 1.88", "H83": "P81 1.42"}, "loewdin_charges_e": {"Si49": 0.2, "Ge52": 0.08, "P81": 0.21, "H83": 0.01, "mean of all atoms": 0.03}, "gap_eV": {"r²SCAN+rVV10": 1.68, "HSE06-D3(BJ)": 2.07}, "dipole_e_Å": 0.27}, {"state": "saddle 1", "is": "a saddle", "energy_eV": 0.49, "lengths_Å": {"P81–Si49": 2.41, "H83–Ge52": 3.47, "P81–H83": 1.41, "Si49–Ge52": 2.72}, "angles_deg": {"H83–P81–Si49": 115, "Ge52–Si49–P81": 82, "P81–H83–Ge52": 74, "Si49–Ge52–H83": 62}, "imaginary_wavenumber_per_cm": 76, "bonded_neighbours_Å": {"Si49": "H73 1.53, Si42 2.36, P81 2.41, Ge41 2.42, Ge52 2.72", "Ge52": "H76 1.56, Ge44 2.45, Ge45 2.46, Si49 2.72", "P81": "H82 1.41, H83 1.41, C85 1.86, Si49 2.41", "H83": "P81 1.41"}, "loewdin_charges_e": {"Si49": 0.22, "Ge52": -0.07, "P81": 0.52, "H83": 0.04, "mean of all atoms": 0.03}, "gap_eV": {"r²SCAN+rVV10": 1.57, "HSE06-D3(BJ)": 1.93}, "dipole_e_Å": 0.75}, {"state": "intermediate 1", "is": "a minimum", "energy_eV": 0.27, "lengths_Å": {"P81–Si49": 2.27, "H83–Ge52": 3.05, "P81–H83": 1.4, "Si49–Ge52": 3.53}}, {"state": "saddle 2", "is": "a saddle", "energy_eV": 0.51, "lengths_Å": {"P81–Si49": 2.28, "H83–Ge52": 2.24, "P81–H83": 1.49, "Si49–Ge52": 3.99}, "angles_deg": {"H83–P81–Si49": 105, "Ge52–Si49–P81": 59, "P81–H83–Ge52": 133, "Si49–Ge52–H83": 49}, "imaginary_wavenumber_per_cm": 531, "bonded_neighbours_Å": {"Si49": "H73 1.50, P81 2.28, Si42 2.36, Ge41 2.38", "Ge52": "H76 1.57, Ge45 2.46, Ge44 2.46", "P81": "H82 1.41, H83 1.49, C85 1.87, Si49 2.28", "H83": "P81 1.49"}, "loewdin_charges_e": {"Si49": 0.22, "Ge52": -0.2, "P81": 0.5, "H83": 0.07, "mean of all atoms": 0.03}, "gap_eV": {"r²SCAN+rVV10": 1.62, "HSE06-D3(BJ)": 1.98}, "dipole_e_Å": 0.7}, {"state": "the path's end", "is": "a minimum", "energy_eV": -0.43, "lengths_Å": {"P81–Si49": 2.28, "H83–Ge52": 1.53, "P81–H83": 2.56, "Si49–Ge52": 4.27}, "bonded_neighbours_Å": {"Si49": "H73 1.50, P81 2.28, Si42 2.36, Ge41 2.40", "Ge52": "H83 1.53, H76 1.54, Ge44 2.42, Ge45 2.43", "P81": "H82 1.42, C85 1.89, Si49 2.28", "H83": "Ge52 1.53"}, "loewdin_charges_e": {"Si49": 0.24, "Ge52": 0.17, "P81": 0.12, "H83": -0.04, "mean of all atoms": 0.03}, "gap_eV": {"r²SCAN+rVV10": 1.73, "HSE06-D3(BJ)": 2.13}, "dipole_e_Å": 0.19}], "vibrations_at_its_top": {"method": "r²SCAN+rVV10, harmonic, with imaginary wavenumbers written as negative", "moving_atoms": "C4H12PSi", "zero_point_energy_less_the_reactants_eV": -0.01, "wavenumbers_per_cm": [3103, 3100, 3098, 3086, 3082, 3077, 3013, 3009, 3005, 2433, 2143, 1827, 1504, 1495, 1491, 1473, 1471, 1466, 1419, 1389, 1386, 1231, 1218, 1192, 1060, 1030, 1013, 963, 950, 943, 828, 808, 737, 643, 593, 576, 470, 390, 380, 357, 343, 298, 292, 275, 266, 226, 221, 121, 111, 89, 57, 45, 26, -521]}, "positions_Å": {"saddle 2": "Ge41 4.15 4.06 13.88; Si42 6.99 6.90 13.84; Ge44 6.93 1.47 14.01; Ge45 9.62 4.15 13.90; Si49 5.35 5.74 15.07; Ge52 8.18 2.97 15.52; H73 4.35 6.75 15.50; H76 9.23 1.92 16.03; P81 5.97 5.02 17.14; H82 5.30 3.80 17.36; H83 7.33 4.45 16.97; C84 5.76 7.53 18.32; C85 5.31 6.08 18.53; C86 3.78 5.98 18.52; C87 5.87 5.52 19.84; H88 5.38 8.14 19.15; H89 6.85 7.62 18.31; H90 5.37 7.94 17.39; H91 3.38 6.58 19.34; H92 3.45 4.95 18.67; H93 3.35 6.36 17.59; H94 6.96 5.59 19.87; H95 5.48 6.10 20.68; H96 5.59 4.48 19.99", "the path's end": "Ge41 4.19 4.10 13.96; Si42 6.96 6.87 13.86; Ge44 6.86 1.38 13.93; Ge45 9.68 4.21 13.85; Si49 5.38 5.77 15.22; Ge52 8.37 2.73 15.26; H73 4.34 6.85 15.35; H76 9.33 1.79 16.00; P81 6.07 5.30 17.34; H82 5.45 4.02 17.40; H83 7.64 3.55 16.32; C84 5.09 7.73 18.26; C85 4.81 6.23 18.41; C86 3.36 5.90 18.09; C87 5.12 5.80 19.85; H88 4.44 8.29 18.94; H89 6.13 7.97 18.51; H90 4.90 8.08 17.25; H91 2.70 6.46 18.76; H92 3.16 4.84 18.22; H93 3.09 6.18 17.07; H94 6.15 6.03 20.13; H95 4.46 6.33 20.54; H96 4.96 4.73 19.99"}}, {"sort": "exchange of its H with the face's Si–H", "equation": "Si–H* + PH₂(tBu) → Si–PH(tBu)* + H₂", "reacting_bonds": {"where_the_path's_search_began": "at a SiH bonded to one Ge and two Si, with that group's own hydrogen", "bonds_to_form": ["H79–H83", "P81–Si55"], "bonds_to_break": ["Si55–H79", "P81–H83"]}, "outcome": "One saddle was found on the path.", "values": [{"quantity": "barrier, from the bound molecule to the highest saddle", "eV": {"r²SCAN+rVV10": 1.81, "HSE06-D3(BJ)": 1.83, "optB88-vdW": 1.86, "rev-vdW-DF2": 1.75, "ωB97M-V": 2.28}, "agreement": "The slab's 5 methods with dispersion span 0.53 eV, or 29% of r²SCAN+rVV10's value."}, {"quantity": "energy of the highest saddle, from the reactants apart", "eV": {"r²SCAN+rVV10": 1.46, "HSE06-D3(BJ)": 1.34, "optB88-vdW": 1.39, "rev-vdW-DF2": 1.41, "ωB97M-V": 1.82}, "agreement": "The slab's 5 methods with dispersion agree on the sign, and span 0.48 eV, or 33% of r²SCAN+rVV10's value."}, {"quantity": "energy of the path's last minimum, from the reactants apart. It lies near or above the products apart, and no barrier between the two is known", "eV": {"r²SCAN+rVV10": -0.06, "HSE06-D3(BJ)": -0.24, "optB88-vdW": -0.16, "rev-vdW-DF2": -0.07, "ωB97M-V": -0.1}, "agreement": "The slab's 5 methods with dispersion agree on the sign, and span 0.18 eV, about a value near zero."}, {"quantity": "reaction energy with the by-product in the gas, from the reactants apart", "eV": {"r²SCAN+rVV10": -0.37, "HSE06-D3(BJ)": -0.49, "optB88-vdW": -0.5, "rev-vdW-DF2": -0.41, "ωB97M-V": -0.34}, "agreement": "The slab's 5 methods with dispersion agree on the sign, and span 0.16 eV, or 43% of r²SCAN+rVV10's value."}], "states": [{"state": "the saddle", "is": "a saddle", "energy_eV": 1.46, "lengths_Å": {"H79–H83": 1.28, "P81–Si55": 2.3, "Si55–H79": 1.86, "P81–H83": 1.52}, "angles_deg": {"Si55–H79–H83": 106, "P81–H83–H79": 103, "H79–Si55–P81": 63, "H83–P81–Si55": 80}, "imaginary_wavenumber_per_cm": 1236, "bonded_neighbours_Å": {"Si55": "H79 1.86, P81 2.30, Si47 2.34, Si48 2.35, Ge54 2.56", "H79": "Si55 1.86", "P81": "H82 1.41, H83 1.52, C85 1.89, Si55 2.30", "H83": "P81 1.52"}, "loewdin_charges_e": {"Si55": 0.18, "H79": -0.18, "P81": 0.4, "H83": 0.09, "mean of all atoms": 0.03}, "gap_eV": {"r²SCAN+rVV10": 1.65, "HSE06-D3(BJ)": 2.05}, "dipole_e_Å": 0.56}, {"state": "the path's end", "is": "a minimum", "energy_eV": -0.06, "lengths_Å": {"H79–H83": 0.75, "P81–Si55": 2.3, "Si55–H79": 2.81, "P81–H83": 2.45}, "bonded_neighbours_Å": {"Si55": "P81 2.30, Si47 2.38, Si48 2.39, Ge54 2.46", "H79": "H83 0.75", "P81": "H82 1.42, C85 1.88, Si55 2.30", "H83": "H79 0.75"}, "loewdin_charges_e": {"Si55": 0.13, "H79": 0.0, "P81": 0.13, "H83": 0.04, "mean of all atoms": 0.03}, "gap_eV": {"r²SCAN+rVV10": 1.65, "HSE06-D3(BJ)": 2.05}, "dipole_e_Å": 0.23}, {"state": "the surface after the step", "is": "a minimum", "lengths_Å": {"P81–Si55": 2.27}, "bonded_neighbours_Å": {"Si55": "P81 2.27, Si47 2.36, Si48 2.36, Ge54 2.48", "P81": "H82 1.42, C85 1.89, Si55 2.27"}, "loewdin_charges_e": {"Si55": 0.12, "P81": 0.13, "mean of all atoms": 0.03}, "gap_eV": {"r²SCAN+rVV10": 1.65, "HSE06-D3(BJ)": 2.05}, "band_edges_from_the_vacuum_eV": {"r²SCAN+rVV10": {"highest_filled": -4.72, "lowest_empty": -3.07}, "HSE06-D3(BJ)": {"highest_filled": -4.95, "lowest_empty": -2.91}}, "dipole_e_Å": 0.24}]}, {"sort": "scission of its P–tBu bond", "equation": "PH₂(tBu) → PH₂* + tBu*, opening one of the face's Si–Ge bonds", "reacting_bonds": {"where_the_path's_search_began": "with the molecule's P brought to a GeH bonded to three Si, and its C to a SiH bonded to three Ge, across the bond between those", "bonds_to_form": ["P81–Ge50", "C85–Si53"], "bonds_to_break": ["P81–C85", "Ge50–Si53"]}, "outcome": "Two saddles were found on the path. The product has a lower form, which a learned potential found and DFT relaxed, and the way to it wasn't calculated. The reaction energy is that form's.", "doubts": ["Some of these results are doubtful; see the notes after them."], "values": [{"quantity": "barrier, from the bound molecule to the highest saddle", "eV": {"r²SCAN+rVV10": 2.09, "HSE06-D3(BJ)": 2.12, "optB88-vdW": 2.05, "rev-vdW-DF2": 2.04}, "agreement": "The slab's 4 methods with dispersion span 0.08 eV, or 4% of r²SCAN+rVV10's value."}, {"quantity": "energy of the highest saddle, from the reactants apart", "eV": {"r²SCAN+rVV10": 1.73, "HSE06-D3(BJ)": 1.63, "optB88-vdW": 1.58, "rev-vdW-DF2": 1.69}, "agreement": "The slab's 4 methods with dispersion agree on the sign, and span 0.15 eV, or 9% of r²SCAN+rVV10's value."}, {"quantity": "reaction energy with all the products on the surface, from the reactants apart", "eV": {"r²SCAN+rVV10": -0.18, "HSE06-D3(BJ)": -0.38, "optB88-vdW": -0.33, "rev-vdW-DF2": -0.16}, "agreement": "The slab's 4 methods with dispersion agree on the sign, and span 0.22 eV, or 122% of r²SCAN+rVV10's value."}], "notes": ["Where two minima follow each other on the path, the saddle between them wasn't located. They can differ in conformation or in bonding."], "states": [{"state": "saddle 2", "is": "a saddle", "energy_eV": 1.73, "lengths_Å": {"P81–Ge50": 2.45, "C85–Si53": 2.74, "P81–C85": 2.59, "Ge50–Si53": 3.95}, "angles_deg": {"C85–P81–Ge50": 172, "Si53–Ge50–P81": 30, "P81–C85–Si53": 48, "Ge50–Si53–C85": 96}, "imaginary_wavenumber_per_cm": 199, "bonded_neighbours_Å": {"Ge50": "H74 1.55, Si42 2.39, Si47 2.39, P81 2.45", "Si53": "H77 1.49, P81 2.19, Ge46 2.38, Ge45 2.41", "P81": "H83 1.40, H82 1.41, Si53 2.19, Ge50 2.45", "C85": "C86 1.51, C87 1.52, C84 1.52"}, "loewdin_charges_e": {"Ge50": -0.03, "Si53": 0.38, "P81": 0.4, "C85": -0.12, "mean of all atoms": 0.03}, "gap_eV": {"r²SCAN+rVV10": 0.95, "HSE06-D3(BJ)": 1.31}, "dipole_e_Å": 0.11}, {"state": "the settled product", "bonded_neighbours_Å": {"Ge50": "H74 1.55, P81 2.35, Si47 2.41, Si42 2.41", "Si53": "H77 1.49, C85 1.90, Ge46 2.39, Ge45 2.39", "P81": "H82 1.42, H83 1.42, Ge50 2.35", "C85": "C84 1.52, C87 1.53, C86 1.53, Si53 1.90"}, "loewdin_charges_e": {"Ge50": 0.1, "Si53": 0.48, "P81": 0.01, "C85": -0.12, "mean of all atoms": 0.03}, "gap_eV": {"r²SCAN+rVV10": 1.69, "HSE06-D3(BJ)": 2.09}, "dipole_e_Å": 0.14}], "notes_on_the_results": {"doubts": ["Another proposed path, which might be lower, came to nothing in DFT. It reacted in another way first."]}}, {"sort": "exchange of its tBu with the face's Ge–H", "equation": "Ge–H* + PH₂(tBu) → Ge–PH₂* + isobutane", "reacting_bonds": {"where_the_path's_search_began": "at a GeH bonded to one Ge and two Si, with that group's own hydrogen", "bonds_to_form": ["H80–C85", "P81–Ge56"], "bonds_to_break": ["Ge56–H80", "P81–C85"]}, "outcome": "One saddle was found on the path.", "doubts": ["Some of these results are doubtful; see the notes after them."], "values": [{"quantity": "barrier, from the bound molecule to the highest saddle", "eV": {"r²SCAN+rVV10": 2.93, "HSE06-D3(BJ)": 3.04, "optB88-vdW": 2.71, "rev-vdW-DF2": 2.7, "ωB97M-V": 3.46}, "agreement": "The slab's 5 methods with dispersion span 0.76 eV, or 26% of r²SCAN+rVV10's value."}, {"quantity": "energy of the highest saddle, from the reactants apart", "eV": {"r²SCAN+rVV10": 2.58, "HSE06-D3(BJ)": 2.55, "optB88-vdW": 2.24, "rev-vdW-DF2": 2.36, "ωB97M-V": 3.0}, "agreement": "The slab's 5 methods with dispersion agree on the sign, and span 0.76 eV, or 29% of r²SCAN+rVV10's value."}, {"quantity": "reaction energy with all the products on the surface, from the reactants apart", "eV": {"r²SCAN+rVV10": -1.0, "HSE06-D3(BJ)": -1.18, "optB88-vdW": -1.11, "rev-vdW-DF2": -0.99, "ωB97M-V": -1.0}, "agreement": "The slab's 5 methods with dispersion agree on the sign, and span 0.19 eV, or 19% of r²SCAN+rVV10's value."}, {"quantity": "reaction energy with the by-product in the gas, from the reactants apart", "eV": {"r²SCAN+rVV10": -0.81, "HSE06-D3(BJ)": -0.93, "optB88-vdW": -0.84, "rev-vdW-DF2": -0.8, "ωB97M-V": -0.77}, "agreement": "The slab's 5 methods with dispersion agree on the sign, and span 0.16 eV, or 20% of r²SCAN+rVV10's value."}, {"quantity": "desorption energy of the by-product, which includes the surface's relaxation afterwards, with no barrier searched for", "eV": {"r²SCAN+rVV10": 0.19, "HSE06-D3(BJ)": 0.25, "optB88-vdW": 0.27, "rev-vdW-DF2": 0.19, "ωB97M-V": 0.24}, "agreement": "The slab's 5 methods with dispersion agree on the sign, and span 0.08 eV, or 42% of r²SCAN+rVV10's value."}], "notes": ["ωB97M-V's values are less sure, since the program warned of the saddle (unconfirmed state)."], "states": [{"state": "the saddle", "is": "a saddle", "energy_eV": 2.58, "lengths_Å": {"H80–C85": 1.64, "P81–Ge56": 2.85, "Ge56–H80": 1.71, "P81–C85": 2.65}, "angles_deg": {"Ge56–H80–C85": 168, "P81–C85–H80": 52, "H80–Ge56–P81": 47, "C85–P81–Ge56": 74}, "imaginary_wavenumber_per_cm": 946, "bonded_neighbours_Å": {"Ge56": "H80 1.71, Si48 2.42, Si51 2.44, Ge41 2.49, P81 2.85", "H80": "Ge56 1.71", "P81": "H83 1.42, H82 1.46, Ge56 2.85", "C85": "C87 1.50, C86 1.51, C84 1.52"}, "loewdin_charges_e": {"Ge56": 0.03, "H80": 0.02, "P81": 0.03, "C85": 0.11, "mean of all atoms": 0.03}, "moments_muB": {"cell": 0.0, "P81": -0.18}, "gap_eV": {"r²SCAN+rVV10": 1.28, "HSE06-D3(BJ)": 1.71}, "dipole_e_Å": 0.25}, {"state": "the path's end", "is": "a minimum", "energy_eV": -1.0, "lengths_Å": {"H80–C85": 1.1, "P81–Ge56": 2.34, "Ge56–H80": 5.44, "P81–C85": 3.92}, "bonded_neighbours_Å": {"Ge56": "P81 2.34, Si48 2.41, Si51 2.45, Ge41 2.45", "H80": "C85 1.10", "P81": "H82 1.42, H83 1.42, Ge56 2.34", "C85": "H80 1.10, C86 1.52, C87 1.52, C84 1.53"}, "loewdin_charges_e": {"Ge56": 0.05, "H80": 0.17, "P81": 0.0, "C85": -0.05, "mean of all atoms": 0.03}, "gap_eV": {"r²SCAN+rVV10": 1.68, "HSE06-D3(BJ)": 2.07}, "dipole_e_Å": 0.03}, {"state": "the surface after the step", "is": "a minimum", "lengths_Å": {"P81–Ge56": 2.34}, "bonded_neighbours_Å": {"Ge56": "P81 2.34, Si48 2.41, Si51 2.45, Ge41 2.45", "P81": "H82 1.42, H83 1.42, Ge56 2.34"}, "loewdin_charges_e": {"Ge56": 0.05, "P81": 0.0, "mean of all atoms": 0.03}, "gap_eV": {"r²SCAN+rVV10": 1.68, "HSE06-D3(BJ)": 2.07}, "band_edges_from_the_vacuum_eV": {"r²SCAN+rVV10": {"highest_filled": -5.05, "lowest_empty": -3.38}, "HSE06-D3(BJ)": {"highest_filled": -5.27, "lowest_empty": -3.2}}, "dipole_e_Å": 0.02}], "notes_on_the_results": {"doubts": ["Another proposed path, which might be lower, came to nothing in DFT. It reacted in another way first.", "The single point of the saddle has a force of 0.10 eV/Å, where the run that made its structure had 0.01. That run had no spin, and the single point has moments."]}}], "other_sorts_that_were_searched": [{"sort": "a swap of its tBu for the hydrogen of the face's Ge–H", "equation": "Ge–H* + PH₂(tBu) → Ge–tBu* + PH₃", "outcome": "The potential ranked it behind those above, so DFT didn't follow it."}, {"sort": "exchange of its tBu with the face's Si–H", "equation": "Si–H* + PH₂(tBu) → Si–PH₂* + isobutane", "outcome": "The potential ranked it behind those above, so DFT didn't follow it."}, {"sort": "a swap of its tBu for the hydrogen of the face's Si–H", "equation": "Si–H* + PH₂(tBu) → Si–tBu* + PH₃", "outcome": "The potential ranked it behind those above, so DFT didn't follow it."}, {"sort": "exchange of its H with the face's Ge–H", "equation": "Ge–H* + PH₂(tBu) → Ge–PH(tBu)* + H₂", "outcome": "The potential ranked it behind those above, so DFT didn't follow it."}], "rates": {"about": "Rates are by transition-state theory, from each named method's energies on r²SCAN+rVV10's structures, with a value for each temperature. The spread is the range of the methods' logarithms. rev-vdW-DF2 and optB88-vdW are close kin, so their agreement shows little. Gases are ideal, with their translation, rigid rotation, symmetry number and spin. Calculated vibrations are r²SCAN+rVV10's harmonic ones, of the whole molecule and of the surface's light atoms that it engages. A small imaginary one counts as real, and any under 50 cm⁻¹ is raised to that. Estimated vibrations come from a rule of ours, which turns a gas's rigid motions into soft vibrations and is fitted to calculated ones, so their prefactors are only typical ones. On 919 calculated states, most of them outside that fit, it misses the free energy's thermal part by 12% on average (about 13-fold in a rate at 280 °C), and by far more with bulky ligands, so it's shifted to match a like calculated state where there is one. Every site is taken to cover 0.2 nm², to match the calculated one, to ignore its neighbours and to trap each molecule that strikes it while it's empty. Desorption follows from that by detailed balance. “At once” marks a constant over kT/h, about 10¹³ s⁻¹, where this theory fails and no spread is given. A reaction's rate is how fast an unreacted site is converted for good, if that were its only reaction. A product can fall back until its by-product leaves, or until a further step uses it up, which is assumed to take a second. Only the time that a site spends unreacted is counted, so a rate can exceed that step's. The rate includes the wait for a molecule, so it can't exceed the collisions, and methods that all reach that limit may still differ on the barrier. Tunnelling, other conformers and a weakly bound molecule's free gliding are left out, so the spread isn't the whole error. These are single steps on an ideal face, and not rates of growth.", "celsius": [150, 250, 350, 450], "gas_pressure_Pa": 10, "log10_collisions_with_a_site_per_second": [4.4, 4.4, 4.3, 4.3], "the_whole_molecule": {"vibrations": "calculated", "entropy_of_adsorption_J_per_mol_K_at_250_C_and_1_bar": -153, "desorption": {"log10_rate_constant_per_second": {"r²SCAN+rVV10": ["at once", "at once", "at once", "at once"], "rev-vdW-DF2": ["at once", "at once", "at once", "at once"], "optB88-vdW": [11.9, 12.7, "at once", "at once"], "HSE06-D3(BJ)": [11.6, 12.5, 13.1, "at once"], "ωB97M-V": [12.0, 12.8, "at once", "at once"]}}, "log10_share_of_sites_taken_if_it_did_not_react": {"r²SCAN+rVV10": [-8.8, -9.4, -9.8, -10.1], "rev-vdW-DF2": [-8.9, -9.5, -9.9, -10.2], "optB88-vdW": [-7.5, -8.3, -8.9, -9.3], "HSE06-D3(BJ)": [-7.2, -8.1, -8.7, -9.2], "ωB97M-V": [-7.5, -8.4, -9.0, -9.4], "spread": [1.7, 1.4, 1.2, 1.0]}}, "reactions": [{"equation": "PH₂(tBu) → PH(tBu)* + H*", "note": "By r²SCAN+rVV10 at 150 °C its product mostly falls back, so its rate rests on the assumed further step, and would be higher if that is quicker.", "vibrations": "calculated", "over_its_transition_state_from_the_bound_molecule": {"log10_prefactor_per_second_at_250_C": 12.0, "arrhenius_activation_energy_eV_at_250_C": {"r²SCAN+rVV10": 0.83, "rev-vdW-DF2": 0.79, "optB88-vdW": 0.81, "HSE06-D3(BJ)": 0.84, "ωB97M-V": 1.17}, "log10_rate_constant_per_second": {"r²SCAN+rVV10": [2.1, 4.0, 5.3, 6.2], "rev-vdW-DF2": [2.7, 4.4, 5.7, 6.5], "optB88-vdW": [2.4, 4.2, 5.5, 6.4], "HSE06-D3(BJ)": [2.1, 4.0, 5.3, 6.2], "ωB97M-V": [-1.9, 0.8, 2.6, 3.9], "spread": [4.6, 3.6, 3.1, 2.6]}}, "log10_reverse_rate_constant_per_second": {"r²SCAN+rVV10": [2.0, 4.1, 5.6, 6.7], "rev-vdW-DF2": [2.9, 4.9, 6.2, 7.2], "optB88-vdW": [2.2, 4.4, 5.8, 6.8], "HSE06-D3(BJ)": [1.9, 4.0, 5.5, 6.6], "ωB97M-V": [-1.8, 1.1, 3.1, 4.5], "spread": [4.7, 3.8, 3.1, 2.7]}, "log10_rate_of_first_reaching_its_product_per_site_per_second": {"r²SCAN+rVV10": [-6.7, -5.5, -4.6, -3.9], "rev-vdW-DF2": [-6.2, -5.1, -4.2, -3.6], "optB88-vdW": [-5.1, -4.1, -3.5, -2.9], "HSE06-D3(BJ)": [-5.1, -4.2, -3.5, -3.0], "ωB97M-V": [-9.4, -7.6, -6.4, -5.5], "spread": [4.3, 3.5, 2.9, 2.6]}, "log10_rate_per_site_per_second_if_it_were_the_only_reaction": {"r²SCAN+rVV10": [-8.7, -9.6, -10.2, -10.6], "rev-vdW-DF2": [-9.1, -9.9, -10.5, -10.8], "optB88-vdW": [-7.3, -8.5, -9.2, -9.8], "HSE06-D3(BJ)": [-7.0, -8.2, -9.0, -9.6], "ωB97M-V": [-9.4, -8.8, -9.4, -9.9], "spread": [2.4, 1.7, 1.5, 1.2]}}, {"equation": "Si–H* + PH₂(tBu) → Si–PH(tBu)* + H₂", "vibrations": "calculated and estimated", "over_its_transition_state_from_the_bound_molecule": {"log10_prefactor_per_second_at_250_C": 12.0, "arrhenius_activation_energy_eV_at_250_C": {"r²SCAN+rVV10": 1.73, "rev-vdW-DF2": 1.67, "optB88-vdW": 1.77, "HSE06-D3(BJ)": 1.75, "ωB97M-V": 2.19}, "log10_rate_constant_per_second": {"r²SCAN+rVV10": [-8.6, -4.6, -2.0, 0.0], "rev-vdW-DF2": [-7.9, -4.1, -1.5, 0.4], "optB88-vdW": [-9.1, -5.1, -2.3, -0.3], "HSE06-D3(BJ)": [-8.8, -4.8, -2.1, -0.1], "ωB97M-V": [-14.1, -9.1, -5.7, -3.3], "spread": [6.2, 5.0, 4.2, 3.7]}}, "log10_reverse_rate_constant_per_second": {"r²SCAN+rVV10": [-4.9, -1.5, 0.9, 2.6], "rev-vdW-DF2": [-4.4, -1.0, 1.2, 2.9], "optB88-vdW": [-5.2, -1.7, 0.6, 2.4], "HSE06-D3(BJ)": [-5.6, -2.0, 0.4, 2.2], "ωB97M-V": [-9.6, -5.3, -2.3, -0.2], "spread": [5.2, 4.3, 3.5, 3.1]}, "log10_chance_that_a_colliding_molecule_reacts_before_it_leaves": {"r²SCAN+rVV10": [-21.8, -18.5, -16.2, -14.5], "rev-vdW-DF2": [-21.2, -18.0, -15.7, -14.1], "optB88-vdW": [-21.0, -17.8, -15.6, -14.0], "HSE06-D3(BJ)": [-20.4, -17.3, -15.2, -13.6], "ωB97M-V": [-26.1, -21.9, -19.0, -16.9], "spread": [5.7, 4.6, 3.8, 3.3]}, "log10_rate_per_site_per_second_if_it_were_the_only_reaction": {"r²SCAN+rVV10": [-17.4, -14.1, -11.8, -10.1], "rev-vdW-DF2": [-16.8, -13.6, -11.4, -9.8], "optB88-vdW": [-16.6, -13.4, -11.2, -9.7], "HSE06-D3(BJ)": [-16.0, -12.9, -10.8, -9.3], "ωB97M-V": [-21.6, -17.5, -14.7, -12.6], "spread": [5.6, 4.6, 3.9, 3.3]}}, {"equation": "PH₂(tBu) → PH₂* + tBu*, opening one of the face's Si–Ge bonds", "vibrations": "calculated and estimated", "over_its_transition_state_from_the_bound_molecule": {"log10_prefactor_per_second_at_250_C": 12.0, "log10_rate_constant_per_second": {"r²SCAN+rVV10": [-12.5, -7.8, -4.6, -2.3], "rev-vdW-DF2": [-11.9, -7.3, -4.2, -2.0], "optB88-vdW": [-12.0, -7.4, -4.3, -2.0], "HSE06-D3(BJ)": [-12.9, -8.2, -4.9, -2.6], "spread": [1.0, 0.9, 0.7, 0.6]}}, "log10_rate_per_site_per_second_if_it_were_the_only_reaction": {"r²SCAN+rVV10": [-21.3, -17.2, -14.5, -12.7], "rev-vdW-DF2": [-20.8, -16.8, -14.1, -12.6], "optB88-vdW": [-19.5, -15.8, -13.2, -11.6], "HSE06-D3(BJ)": [-20.1, -16.3, -13.7, -11.8], "spread": [1.8, 1.4, 1.3, 1.1]}}, {"equation": "Ge–H* + PH₂(tBu) → Ge–PH₂* + isobutane", "vibrations": "calculated and estimated", "over_its_transition_state_from_the_bound_molecule": {"log10_prefactor_per_second_at_250_C": 12.0, "log10_rate_constant_per_second": {"r²SCAN+rVV10": [-21.9, -15.4, -11.0, -7.8], "rev-vdW-DF2": [-19.2, -13.2, -9.2, -6.2], "optB88-vdW": [-19.3, -13.3, -9.2, -6.3], "HSE06-D3(BJ)": [-23.2, -16.5, -11.9, -8.6], "ωB97M-V": [-28.2, -20.5, -15.3, -11.5], "spread": [9.0, 7.3, 6.1, 5.3]}}, "log10_rate_per_site_per_second_if_it_were_the_only_reaction": {"r²SCAN+rVV10": [-30.7, -24.9, -20.8, -17.9], "rev-vdW-DF2": [-28.1, -22.7, -19.1, -16.4], "optB88-vdW": [-26.7, -21.6, -18.1, -15.6], "HSE06-D3(BJ)": [-30.4, -24.6, -20.7, -17.8], "ωB97M-V": [-35.7, -28.9, -24.3, -20.9], "spread": [9.0, 7.3, 6.2, 5.3]}}]}, "run_times": ["placing of the adsorbate's starts, by geometry alone: 4 s on 4 vCPUs (AMD EPYC).", "relaxations with a learned potential, and not DFT, 2 runs (96 atoms): 2 to 23 s each on one shared H100.", "anneals by molecular dynamics, and relaxations with a learned potential, and not DFT, 5 runs (82 to 96 atoms): 22 to 92 s each on one shared H100.", "search for poses with the learned potential PET-MAD-S 1.6.0 and D3 (96 atoms): 995 s on 16 vCPUs (AMD EPYC).", "r²SCAN+rVV10 relaxation, with the learned potential PET-MAD choosing the steps, 16 runs (80 to 96 atoms): 54 to 218 s each on 16 vCPUs (AMD EPYC, Intel Xeon).", "r²SCAN+rVV10 single point, with a search for lower electronic states, 27 runs (80 to 96 atoms): 82 to 318 s each on 16 vCPUs (AMD EPYC, Intel Xeon).", "r²SCAN+rVV10 relaxation of a molecule in the DFT code, with the learned potential PET-MAD choosing the steps, 3 runs (2 to 16 atoms): 12 to 25 s each on 8 vCPUs (AMD EPYC).", "r²SCAN+rVV10 single point of a molecule in the DFT code, with a search for lower electronic states, 3 runs (2 to 16 atoms): 14 to 39 s each on 8 vCPUs (AMD EPYC).", "search for the step's paths with the learned potential PET-MAD and D3(BJ), 8 runs (96 atoms): 3,120 to 10,070 s each on 16 vCPUs (AMD EPYC).", "first guesses at the step's saddles with the learned potential PET-MAD and D3(BJ), 8 runs (96 atoms): 195 to 468 s each on 16 vCPUs (AMD EPYC, Intel Xeon).", "searches for saddles and their ends with a learned potential, and not DFT, 22 runs (96 atoms): 18 to 404 s each on one shared H100.", "turning groups about their bonds, with no energies, 6 runs: 2 to 3 s each on 4 vCPUs (AMD EPYC).", "checks of the proposed structures with the learned potential PET-MAD and D3(BJ), 6 runs (96 atoms): 62 to 949 s each on 8 vCPUs (AMD EPYC, Intel Xeon).", "r²SCAN+rVV10 search for saddles and their ends in the DFT code, with the learned potential PET-MAD choosing the steps, 4 runs (96 atoms): 934 to 8,500 s each on 32 vCPUs (AMD EPYC, Intel Xeon).", "rev-vdW-DF2 single point of a molecule in the DFT code, with a search for lower electronic states, 3 runs (2 to 16 atoms): 18 to 51 s each on 8 vCPUs (AMD EPYC, Intel Xeon).", "optB88-vdW single point of a molecule in the DFT code, with a search for lower electronic states, 3 runs (2 to 16 atoms): 18 to 48 s each on 8 vCPUs (AMD EPYC, Intel Xeon).", "HSE06-D3(BJ) single point of a molecule in the DFT code, with a search for lower electronic states, 3 runs (2 to 16 atoms): 22 to 53 s each on 8 vCPUs (AMD EPYC, Intel Xeon).", "ωB97M-V single point of a molecule in the DFT code, with a search for lower electronic states, 3 runs (2 to 16 atoms): 52 to 194 s each on 8 vCPUs (AMD EPYC, Intel Xeon).", "rev-vdW-DF2 single point, with a search for lower electronic states, 3 runs (80 to 96 atoms): 50 to 256 s each on 16 vCPUs (AMD EPYC, Intel Xeon).", "optB88-vdW single point, with a search for lower electronic states, 3 runs (80 to 96 atoms): 70 to 157 s each on 16 vCPUs (AMD EPYC, Intel Xeon).", "HSE06-D3(BJ) single point, with a search for lower electronic states, 3 runs (80 to 96 atoms): 330 to 1,022 s each on 16 vCPUs (AMD EPYC, Intel Xeon).", "ωB97M-V single point, with a search for lower electronic states, 3 runs (80 to 96 atoms): 2,524 to 5,363 s each on 16 vCPUs (Intel Xeon).", "rev-vdW-DF2 single points on 4 structures in the DFT code, with a search for lower electronic states, 4 runs (96 atoms): 260 to 1,394 s each on 16 vCPUs (AMD EPYC, Intel Xeon).", "optB88-vdW single points on 4 structures in the DFT code, with a search for lower electronic states, 4 runs (96 atoms): 245 to 1,263 s each on 16 vCPUs (AMD EPYC, Intel Xeon).", "HSE06-D3(BJ) single points on 4 structures in the DFT code, with a search for lower electronic states, 4 runs (96 atoms): 2,420 to 4,533 s each on 16 vCPUs (AMD EPYC, Intel Xeon).", "ωB97M-V single points on 4 structures in the DFT code, with a search for lower electronic states, 3 runs (96 atoms): 8,013 to 21,723 s each on 16 vCPUs (AMD EPYC, Intel Xeon).", "r²SCAN+rVV10 force constants by finite differences in the DFT code, 7 runs (80 to 96 atoms): 295 to 2,791 s each on 16 vCPUs (Intel Xeon).", "r²SCAN+rVV10 force constants by finite differences in the DFT code (16 atoms): 1,417 s on 8 vCPUs (Intel Xeon)."]}